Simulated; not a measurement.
{"material": "amorphous Hf₄₁Ta₃₇Ge₂₂ oxide", "nominal_atomic_percent": {"Ge": 6.91, "Hf": 12.87, "O": 68.6, "Ta": 11.62}, "how_its_cells_were_made": "The learned potential PET-MAD-S 1.6 cooled 6 melts of about 102 atoms (starting temperature 4200 to 4500 K) at 93 to 99 K/ps, with its pressure corrected to DFT's, to 45% of their starting temperature, and then to 300 K in a few ps. VASP, in r²SCAN+rVV10 without spin, then relaxed each glass's atoms and volume at 0 K. Springs kept the hot anions from pairing. So fast a quench leaves more disorder than a real glass has, and the composition may really crystallise or unmix.", "cell": "Number 4 of 6. One cell's values scatter about the glass's.", "atoms_in_the_cell": {"Ge": 7, "Hf": 13, "O": 70, "Ta": 12}, "structure": {"method": "A learned potential's quench, last relaxed in r²SCAN+rVV10 by our DFT code.", "cubic_cell_side_angstrom": 11.104, "positions_angstrom": {"Ge": [[1.59, 10.99, 11.09], [9.33, 1.71, 9.33], [8.87, 3.36, 5.23], [2.71, 7.28, 5.98], [1.82, 1.44, 4.64], [6.95, 10.08, 3.87], [9.64, 10.33, 0.27]], "Hf": [[10.07, 6.18, 4.08], [0.08, 8.33, 2.09], [6.58, 2.39, 2.55], [5.64, 9.09, 7.03], [6.8, 5.31, 7.73], [3.57, 3.94, 6.29], [2.55, 5.05, 8.88], [3.61, 3.79, 2.93], [8.88, 0.03, 6.61], [5.41, 7.24, 9.99], [3.77, 7.52, 2.49], [2.37, 7.85, 10.53], [8.5, 8.38, 8.65]], "O": [[5.97, 9.35, 5.08], [8.54, 6.14, 8.66], [8.55, 10.53, 4.5], [10.68, 10.28, 5.87], [3.84, 3.85, 10.18], [4.01, 8.1, 6.77], [2.48, 3.1, 4.53], [8.88, 3.29, 9.95], [9.4, 1.83, 5.76], [0.98, 9.65, 3.29], [0.92, 1.21, 10.23], [6.9, 7.52, 0.15], [6.57, 2.99, 0.5], [9.87, 4.16, 4.09], [4.32, 9.43, 2.65], [9.76, 10.22, 2.04], [4.82, 0.09, 0.5], [1.04, 8.12, 9.06], [3.14, 0.47, 4.03], [8.71, 4.44, 6.73], [7.23, 3.49, 4.4], [3.18, 1.05, 9.16], [1.43, 10.63, 8.06], [2.31, 0.26, 1.51], [2.43, 5.69, 6.74], [6.52, 5.91, 5.85], [4.79, 2.37, 6.43], [5.22, 9.21, 9.39], [1.66, 1.32, 6.34], [1.72, 5.72, 10.74], [0.38, 6.18, 2.65], [7.01, 0.81, 6.02], [4.19, 7.61, 0.43], [1.89, 7.85, 1.39], [7.96, 5.27, 1.17], [2.33, 3.27, 7.9], [8.68, 9.24, 10.45], [0.43, 5.11, 8.56], [7.33, 8.92, 2.6], [8.09, 1.06, 8.28], [4.67, 4.85, 7.67], [9.47, 7.5, 1.35], [10.7, 1.87, 8.25], [6.63, 3.31, 8.24], [10.16, 8.21, 3.9], [0.28, 9.75, 0.21], [10.05, 7.65, 7.55], [0.29, 1.04, 3.89], [3.52, 6.79, 9.22], [2.81, 9.9, 10.37], [8.06, 6.22, 3.61], [7.67, 9.5, 7.23], [3.07, 5.54, 2.09], [5.66, 1.49, 9.5], [5.11, 10.96, 7.69], [9.36, 0.87, 10.89], [2.99, 7.21, 4.27], [8.52, 2.49, 2.07], [4.49, 2.08, 2.32], [5.66, 4.19, 2.61], [6.17, 0.38, 3.09], [5.69, 6.76, 2.86], [4.43, 4.78, 4.64], [10.61, 4.3, 0.87], [1.89, 3.37, 1.84], [6.5, 7.44, 8.16], [6.16, 5.29, 9.81], [10.81, 5.92, 5.86], [9.87, 10.04, 8.24], [1.3, 8.28, 6.18]], "Ta": [[8.82, 3.74, 0.72], [4.52, 10.97, 9.78], [6.1, 1.52, 7.43], [10.12, 5.68, 7.57], [6.29, 5.38, 4.08], [1.25, 5.02, 1.35], [7.69, 7.25, 1.79], [10.54, 10.43, 3.97], [5.62, 3.44, 10.02], [1.52, 1.46, 8.25], [4.01, 0.12, 2.35], [0.42, 9.16, 7.61]]}}, "density": {"method": "The volume that VASP's r²SCAN+rVV10 gave after the learned potential's quench.", "known_error": "It was 4% from the measured density (root mean square) in 45 oxide glasses and dense films.", "g_per_cm3": 7.42}, "thermal_conductivity": {"method": "Calculated by the harmonic theory of Allen and Feldman, in r²SCAN+rVV10 without spin, by our plane-wave PAW DFT code. That relaxed the cell's atoms again at its volume, to 0.003 eV/Å, and found its force constants by perturbation theory, at 500 eV and Γ. They were interpolated to 4×4×4 wavevectors, with the long-ranged forces of the Born charges. A mode's diffusivity sums its couplings to the others by the heat flux, and we gave that sum's delta function a Gaussian's standard deviation of 1.1 meV, which is four spacings of the lower half of the modes. The modes have Bose–Einstein statistics, and the structure is frozen at every temperature. Anharmonicity, the long free paths of sound waves, any electrons' heat and a film's interfaces are left out.", "known_error": "It usually reads low, and it failed its check on films. For about 55 bulk oxide glasses at room temperature, it gave a median 0.8 of the measured value, and 0.65 to 1.1 for eight in ten. About a quarter of those were measured as diffusivities, which we multiplied by our own heat capacities. For 19 oxide and nitride films the median was 0.8 too, but that range was 0.5 to 1.6, and it predicted the changes between one laboratory's films no better than assuming none. In–Zn and In–Ga–Zn oxides read 0.45 to 0.75, and no oxide of Hf or Zr could be checked. Other temperatures are nearly unchecked, and the cold values can be much lower still, as Si₃N₄'s was at 100 K.", "at_300_k_w_per_m_k": 0.692, "along_x_y_and_z_at_300_k_w_per_m_k": [0.698, 0.696, 0.683], "by_temperature_w_per_m_k": {"100 K": 0.365, "150 K": 0.488, "200 K": 0.577, "250 K": 0.643, "300 K": 0.692, "400 K": 0.757, "500 K": 0.795, "600 K": 0.819}}, "dielectric_response": {"method": "Perturbation theory in r²SCAN+rVV10 by our DFT code, on a shifted 2×2×2 mesh, with the ions' part from the harmonic modes at Γ. One soft mode can dominate that part in a cell.", "known_error": "These weren't themselves checked against measurements. In 356 oxide cells both constants were a median 2% above those of a method in VASP, whose static constant erred by about 25% against measured oxides. That one was 1.6 to 1.8 times too high for five of nine films with much La or Zr, and only 0.4 to 0.6 of the four highest measured constants, those of Nb₂O₅, SrTa₂O₆, LaLuO₃ and a bismuth borate.", "electronic_dielectric_constant": 3.96, "static_dielectric_constant": 14.3, "mean_born_charges_e": {"Ge": 3.86, "Hf": 5.08, "O": -2.33, "Ta": 5.82}}, "run_times": ["r²SCAN+rVV10 relaxation, perturbation theory with a field and Allen–Feldman sums in our DFT code (102 atoms): 735 s on 16 vCPUs (AMD EPYC)."]}